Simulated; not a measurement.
{"film": "amorphous In–Ga–Zn oxide (In:Ga:Zn = 3:1:2)", "defect": "one added F", "series": "Added F atoms in amorphous In–Ga–Zn oxide (In:Ga:Zn = 3:1:2), from site to site", "method": "Plane-wave PAW DFT in our DFT code, at the one k-point (¼, ¼, ¼) and at the film's own fixed lattice. r²SCAN found the structures, with the middle of a smooth cutoff at 330 eV in the searches and then at 540 eV. HSE06, DD-PBE0 and HISS are single points at those structures, at 510 eV. DD-PBE0 has 1/ε∞ = 0.26 of exact exchange, by the film's calculated ε∞, and HISS is a double range-separated hybrid. An even number of electrons was relaxed without spin, and then tested for a lower magnetic state in r²SCAN, but not in the hybrids. \"HSE06, relaxed\" is no single point, but has each structure converged again in HSE06. At each charge DFT relaxed starting structures about the site. Where a first round of those gave a form of the wanted sort, with an even number of electrons, a learned potential proposed more. The lowest form of that sort was taken, which needn't be the lowest in the cell. Where hops were searched, it then settled, step by step, into any lower minimum that it reaches with its charge kept, either over less than 0.2 eV or, if that minimum is no hop away, by a way no higher than its lowest hop. The film wasn't annealed about it. Only the ion F⁻ was searched, between the film's atoms or in the place of an O that it pushes out. The first starts lay within about 3.5 Å of the chosen O, and were followed wherever they relaxed to. A formation energy has the Fermi level at the same method's conduction edge, counts F from ½F₂ at rest, and has Kumagai and Oba's correction for a charge's images. The edges are from a 2×2×2 mesh through Γ. Electrons that spread over more than a quarter of the atoms are the band's, and give no value. Atoms' charges and spins, lengths and harmonic wavenumbers are r²SCAN's, the last with all but the defect's own atoms held. A free energy adds the ideal gases, those atoms' modes and an O₂'s spin states, less the chosen O's three modes for each O of the film that those atoms include or replace, and no other change in the film's vibrations or edges. To see whether the glass itself had relaxed, each of r²SCAN's forms was undone and relaxed, which can miss a gain. A form one hop away wasn't, and may include one. It's the end of a hop that was recorded, and others may end lower. In, Ga and Zn count as bonded to O, F or N within 2.65, 2.35 and 2.5 Å, and to Cl within 0.35 more. Two anions are bonded within 2.1 Å, or 2.3 with Cl. A metal's count of O leaves out an added O₂. Its bond to O is broken or made if it passes that length by 0.15 Å on both sides. Coordinates are in Å from the middle of the defect's anions, or from the O that has most of a lone hole, as are a form's distances to the chosen site and to other forms. The film's change leaves out any atom that is added or taken out, with its bonds.", "film's_making": "The film is modelled by 7 cubic, periodic and stoichiometric cells of 168 atoms, with no surface and no hydrogen of their own. A learned potential cooled each from a melt, at 10 K/ps from 1,900 to 700 K, at no pressure. 1 more of this film's cells was dropped for beginning to crystallise. r²SCAN relaxed the cells to zero pressure, though a cube keeps a shear stress of about 1 GPa, and aged them: it put a vacancy (neutral, and +2) or a proton at each O, or a hydride beside each metal atom, relaxed, undid that and relaxed again, and kept any form that was over 0.04 eV lower with no O–O or metal–metal bond. A wider search can still find lower ones. A sputtered or ALD film isn't made so, and its structure may differ.", "known_errors": "At 30 sites of ten such defects in three compositions, r²SCAN's search was repeated with up to twice the starts and other random shakes. Of their 55 forms, 51 kept their energy within 0.05 eV. The other four differed by 0.3 to 0.5 eV (20 to 35% of r²SCAN's mean gap), two each way, so a search can miss a lower form. In cells four times as large, relaxed again in r²SCAN at the lower cutoff and with no new search, 55 formation energies moved by 0.13 eV, and 39 levels by 0.12 (root mean squares; both about 9% of that gap). Those of charged added O, of two holes and of two trapped electrons moved by up to 0.5. At the same structures, 16 r²SCAN levels differed in VASP by 0.04 eV, and 47 formation energies by 0.08 (root mean squares; 3 and 6% of that gap).", "lab_check": "No energy or level of this defect in an amorphous film was compared with a measurement, so those and their trends with composition are unchecked. In crystals, the enthalpies of making ZnF₂ and GaF₃ from their metals' oxides and F₂, with O₂ given off, were compared with measured ones, at 298 K and with r²SCAN's harmonic modes. HSE06's were 2.5% off (0.05 eV for each F; a root mean square), within our bar of 0.2 eV, r²SCAN's and DD-PBE0's 3%, and HISS's 6%. HSE06's gap of amorphous InGaZnO₄ is 21% under measured ones, and DD-PBE0's and HISS's are 8 to 9% over.", "cell": {"atoms": "In36 Ga12 Zn24 O96", "side_Å": 12.87, "film's_density_g/cm³": 6.19}, "site": "cell 2, site 148, an O that was chosen at random, apart from its cell's others", "cell's_gap_eV": {"r²SCAN": 1.08, "HSE06": 2.16, "DD-PBE0": 2.94, "HISS": 3.06, "HSE06, relaxed": 2.2}, "calculated_static_permittivity_in_the_correction": 13.9, "charges": [{"charge": "−1", "starting_structures": "45", "it_is": "a fluoride ion", "its_anions": [{"atom": "F", "its_metals_(and_how_many_O_each_has)": "In at 2.07 Å (4 O), In at 2.11 Å (5 O)", "Bader_charge_e": -0.79}], "from_the_chosen_site_Å": 4.98, "film's_change": {"furthest_move": "O by 1.93 Å", "move_over_0.5_Å": "2 O and 1 Ga", "bonds_broken": "1 In–O and 1 Ga–O", "bonds_made": "1 Ga–O"}, "atoms_within_3.5_Å_xyz": "F 0.00 0.00 0.00; In 1.05 -1.51 0.95; In -2.02 0.55 -0.29; O -1.33 2.36 0.61; O 2.27 -1.55 -0.72; O 0.81 -0.31 2.74; O 1.62 1.56 -1.81; O -1.51 0.81 -2.39; O -2.62 -1.42 -0.59; O -2.50 -0.13 1.83; O 1.87 2.22 1.11; O -0.55 -2.87 1.08; Zn -1.01 0.27 2.94; Ga -0.01 1.85 -2.64; In 3.04 1.15 -0.39; Zn -1.72 -1.96 -2.14; O 0.03 -1.92 -2.86; In 0.36 3.43 0.13", "its_own_atoms'_wavenumbers_cm⁻¹": [489, 243, 156], "formation_energy_eV": {"r²SCAN": -3.19, "HSE06": -3.18, "DD-PBE0": -3.56, "HISS": -3.97, "HSE06, relaxed": -3.18}, "of_which_the_images'_correction_in_r²SCAN_eV": 0.1, "to_add_for_a_free_energy_eV": {"against": "1 bar of F₂", "100 °C": 0.32}}], "note_on_the_runs": "A run of rough relaxations has up to four, with the time of all and the steps of the longest.", "run_times": ["rough r²SCAN relaxations of a search, in our DFT code, 13 runs (168 to 169 atoms): 64 to 2,332 s each on 4 vCPUs (AMD EPYC, Intel Xeon).", "relaxations with a learned potential, and not DFT (169 atoms): 7 s on one shared H100.", "r²SCAN relaxation and single point, in our DFT code, 2 runs (168 to 169 atoms): 182 to 224 s each on 8 vCPUs (AMD EPYC).", "single points in HSE06, DD-PBE0, HISS, with the search for lower states, in our DFT code (169 atoms): 46 s on one H100.", "HSE06 relaxation and single point, in our DFT code (169 atoms): 28 s on one H100.", "r²SCAN force constants by finite differences, in our DFT code, 2 runs (168 to 169 atoms): 220 to 235 s each on 8 vCPUs (AMD EPYC).", "the molecule F₂ in each method, with its modes, in our DFT code (2 atoms): 148 s on 8 vCPUs (AMD EPYC).", "rough r²SCAN relaxations of a search, in our DFT code (168 atoms): 39 s on 8 vCPUs (AMD EPYC).", "single points in HSE06, DD-PBE0, HISS, with the search for lower states, in our DFT code (168 atoms): 58 s on one H200.", "HSE06 relaxation and single point, in our DFT code (168 atoms): 33 s on one H200.", "single points in r²SCAN, HSE06, DD-PBE0, HISS, with the search for lower states, in our DFT code (168 atoms): 122 s on one H200.", "single points in HSE06, with the search for lower states, in our DFT code (168 atoms): 47 s on one H200."]}